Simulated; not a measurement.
{"formula": "CdZnIn4O8", "space_group": "R3m", "property": "relaxed structure and formation energy", "method": {"name": "r²SCAN", "program": "dft", "known_error": "On oxides and halides in our tests, it missed measured formation enthalpies by 0.07 eV per atom and volumes by 1% on average. Its competing phases and elements may have used any of our builds. Put on one zero, their energies agreed within 0.13 meV per atom in nine of ten, but about one magnetic run in fifty ended in another state."}, "notes": ["A learned potential took the relaxation's first steps, and DFT finished it. No distortion of lower symmetry was looked for, except any that an order of spins or orbitals brings, so the crystal may be unstable against one.", "The hull is built from a list of measured and predicted phases of these elements, in the same method. Most of those were relaxed by a learned potential and then loosely by DFT, which in a few left the potential's cell as it was.", "A label such as In1 counts that element's sites, in the structure's order.", "Our list of phases has no other structure of this formula, so none was compared.", "The gap of an oxide of Zn, Cd, In or tetravalent Sn in r²SCAN is often half the real one."], "structure": {"cell": {"a": 6.459, "c": 15.419}, "sites": [["Cd", "3a", 0, 0, 0], ["Zn", "3a", 0, 0, 0.377], ["In", "3a", 0, 0, 0.7585], ["In", "9b", 0.1648, 0.8352, 0.2135], ["O", "3a", 0, 0, 0.1405], ["O", "3a", 0, 0, 0.6224], ["O", "9b", 0.1542, 0.8458, 0.4663], ["O", "9b", 0.1855, 0.8145, 0.9603]], "relaxed_in": "r²SCAN", "before_relaxation": {"source": "a calculated one from the Alexandria database", "space_group": "R3m", "cell": {"a": 6.548, "c": 15.657}, "sites": [["Cd", "3a", 0, 0, 0], ["Zn", "3a", 0, 0, 0.3767], ["In", "3a", 0, 0, 0.7585], ["In", "9b", 0.1646, 0.8354, 0.2135], ["O", "3a", 0, 0, 0.1403], ["O", "3a", 0, 0, 0.6224], ["O", "9b", 0.1541, 0.8459, 0.4663], ["O", "9b", 0.1855, 0.8145, 0.96]]}}, "values": {"formation_energy_eV_per_atom": -1.693, "energy_above_hull_meV_per_atom": 50, "cohesive_energy_eV_per_atom": 4.18, "band_gap_eV": 0.98, "gap_is_direct": true, "least_direct_gap_eV": 0.98, "density_g_per_cm3": 6.84, "volume_Å3_per_atom": 13.26, "magnetic_order": "none", "dimensions_of_bonding": 3, "is_polar": true, "nearest_neighbours_Å": {"Zn–O": 2.09, "In–O": 2.1, "Cd–O": 2.16}, "neighbours": {"Cd": "4 O (3 at 2.16 and 1 at 2.17 Å) [CdO₄ tetrahedron]", "Zn": "6 O (3 at 2.09 and 3 at 2.21 Å) [ZnO₆ octahedron, angles 85 to 94°]", "In1": "4 O at 2.10 Å [InO₄ tetrahedron]", "In2": "6 O at 2.15 to 2.22 Å [InO₆ octahedron, angles 84 to 96°]", "O1": "3 In at 2.16 Å and 1 Cd at 2.17 Å", "O2": "4 In (1 at 2.10 and 3 at 2.22 Å)", "O3": "3 In (1 at 2.10 and 2 at 2.20 Å) and 1 Zn at 2.21 Å", "O4": "1 Zn at 2.09 Å, 2 In at 2.15 Å and 1 Cd at 2.16 Å"}, "shortest_distances_of_other_pairs_Å": {"Zn–In": 3.12, "In–In": 3.19, "Cd–In": 3.72, "Cd–Zn": 3.79}, "lowest_mixture_of_other_formulas": [{"formula": "CdIn2O4", "space_group": "Fd-3m", "share_of_atoms": 0.5, "formation_energy_eV_per_atom": -1.698, "structure_is_from": "the Materials Project"}, {"formula": "In2O3", "space_group": "Ia-3", "share_of_atoms": 0.357, "formation_energy_eV_per_atom": -1.851, "structure_is_from": "the Materials Project"}, {"formula": "ZnO", "space_group": "P6_3mc", "share_of_atoms": 0.143, "formation_energy_eV_per_atom": -1.636, "structure_is_from": "the Materials Project"}], "energy_above_that_mixture_meV_per_atom": 50}, "notes_on_the_results": {"notes": ["Through its 4 O, Cd shares corners with 3 Zn and 9 In. Through its 6 O, Zn shares edges with 6 In, and corners with 3 Cd and 3 In. Through its 4 O, In1 shares corners with 3 Zn and 9 In (In–O–In 121 to 122°). Through its 6 O, In2 shares edges with 2 Zn and 4 In, and corners with 3 Cd and 3 In (In–O–In 121 to 122°).", "The formation energy is relative to hcp Cd, hcp Zn, tetragonal In and O₂ molecules.", "No moments survive from a start with parallel spins.", "The band gap is direct, at Γ."]}, "run_times": {"relaxation_and_ground_state": ["The learned potential PET-MAD, first guess at the structure, which DFT may not use (14 atoms): 14 s on 4 vCPUs (AMD EPYC).", "r²SCAN single point, 2 runs (14 atoms): 12 s (4×4×4 k-mesh, spin-polarised) and 28 s (6×6×6 k-mesh) on 4 vCPUs (Intel Xeon).", "r²SCAN relaxation (14 atoms, 98 k-points, 5 steps): 23 s on 4 vCPUs (Intel Xeon).", "r²SCAN single point with band energies (14 atoms, 5×5×5 k-mesh, bands at 91 k-points): 12 s on 16 vCPUs (Intel Xeon).", "r²SCAN single point with band energies (14 atoms, 5×5×5 k-mesh, bands at 3 k-points): 20 s on 4 vCPUs (Intel Xeon).", "Together these used 9.7 vCPU-minutes."]}}